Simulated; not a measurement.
{"formula": "Ca2Au7Ge2", "space_group": "C2/m", "property": "optical response and colour of a metal", "method": {"name": "r²SCAN", "program": "dft", "known_error": "In our tests on 21 metals, its reflectance near 633 nm missed the measured one by 4 percentage points in the median, but by 19 to 28 in copper, TiN and AuAl₂, and in an earlier test by 38 in VN."}, "notes": ["The spectrum is that of independent particles, without local fields or spin–orbit coupling. The free electrons' damping isn't calculated, but taken as 0.1 eV. The transitions between bands are smeared by 0.1 eV, and their lifetimes, which would smooth peaks and dips, are left out.", "A reflectance is a flat surface's at normal incidence, and the colour is that of its mirror reflection in daylight. They and ε are means over polarisations. The film is free-standing and has that mean ε, and the sunlight is AM1.5G. The sphere is far smaller than the wavelength, and a value for a range is a mean over photon energy.", "r²SCAN puts the filled d bands of Au too high, so any transitions from them begin too low, in a true metal by some tenths of an eV.", "The lowest plasmon is taken as the first energy at which ε₁ rises through zero with an ε₂ under 2, or under 5 if that zero is sharp. The strongest peak of energy loss can lie far higher. Over 8 eV ε₁ often grazes zero, so the plasmon can be many eV wide, and another zero could have counted. Its energy hasn't been tested against measurement."], "structure": {"cell": {"a": 10.455, "b": 9.16, "c": 5.38, "beta": 117.83}, "sites": [["Ca", "4g", 0, 0.237, 0], ["Au", "2c", 0, 0, 0.5], ["Au", "4i", 0.2992, 0, -0.0101], ["Au", "8j", 0.1581, 0.2659, 0.6453], ["Ge", "4i", 0.2481, 0, 0.4746]], "relaxed_in": "r²SCAN", "starting_structure": "a calculated one from the Alexandria database"}, "values": {"unscreened_plasma_energy_of_free_electrons_eV": 4.54, "least_unscreened_plasma_energy_over_polarisations_eV": 3.41, "polarisation_of_plasmon_and_onset": "in the direction in which the crystal conducts best", "lowest_plasmon_eV": 11.1, "interband_onset_eV": null, "reflectance_percent": {"450 nm": 58, "550 nm": 64, "633 nm": 66, "650 nm": 67}, "permittivity_at_633_nm": {"ε1": -11, "ε2": 16}, "interband_ε2": {"0.5 eV": 79, "0.75 eV": 56, "1 eV": 47, "1.25 eV": 32, "1.5 eV": 24, "2 eV": 15, "3 eV": 7.4, "5 eV": 5.8}, "plasmonic_quality_−ε1/ε2_at_633_nm": 0.67, "colour_CIELAB": {"L*": 84, "a*": 0, "b*": 6, "C*": 6}, "sunlight_absorbed_by_an_opaque_piece_percent": 34, "daylight_through_a_10_nm_film_percent": 30, "width_of_hyperbolic_range_eV": 0.0, "absorption_of_a_small_sphere_in_water_um2_per_um3": {"400 to 700 nm": 22, "700 to 1350 nm": 4.0}, "mean_interband_ε2_from_800_to_2500_nm": 45}, "ground_state": {"method": "r²SCAN", "program": "dft", "energy_above_hull_meV_per_atom": 93, "magnetic_order": "none"}, "notes_on_the_results": {"notes": ["The free electrons' plasma energy is 4.54 eV (5.4 along b, 4.6 at 19° from c and 3.4 at 47° from a). The plasmon is given for light polarised in the direction in which the crystal conducts best. With the transitions between bands, the lowest plasmon lies at 11.10 eV, where that polarisation's ε₁ rises through zero and ε₂, with the free electrons' part, is 1.6.", "For light polarised in the direction in which the crystal conducts best, the ε₂ of the transitions between bands is already over 1 at 0.3 eV, the lowest energy that is looked at, so no onset is given. A clear window, in which it stays under 1 just above the plasmon, is looked for only where the plasmon lies under 5 eV.", "At 633 nm, by axis, ε is −18 + 14i along b, −12 + 16i at 24° from c and −1.7 + 18i at 52° from a. Depending on the polarisation, the reflectance runs from 54 to 77%, a contrast of 23 points.", "The absorption of a small sphere of it in water has no strong, clear peak between 0.5 and 5 eV, but rises to 72 μm² per μm³ by 5 eV. The sphere's plasmon needs ε₁ near −3.5 and a small ε₂.", "From 0.92 eV to 1.68 eV, ε₁ is negative for one polarisation and positive for another, and that is the widest of several such stretches. But to count as hyperbolic it has to be larger in size than ε₂ in both, and no such range is 0.05 eV wide. Within that stretch it comes nearest at 1.44 eV, where ε is −30 + 28i along b and 4.7 + 22i at 50° from a."]}, "run_times": {"this_property": ["r²SCAN single point with independent-particle optics (11 atoms, 288 k-points, 144-point k-mesh for the optics, 168 bands, k·p interpolation between the k-points): 80 s on 16 vCPUs (Intel Xeon)."]}}